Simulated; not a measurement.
{"formula": "ZrPt7", "space_group": "I4/mmm", "property": "Bader charges", "method": {"name": "r²SCAN, with Bader's analysis of the density", "program": "our DFT code", "known_error": "In our tests on over 100 crystals, our DFT code's and VASP's mean charges of an element differed by 0.01 e in the median, and by about 0.3 e at most, in perchlorates, where our DFT code's match a calculation with all the electrons."}, "notes": ["Sites are numbered by element in the order of the structure's list, and are given only where an element's atoms differ by 0.05 e or more.", "A Bader charge is not an oxidation state: in a salt it's usually smaller, and in an alloy it also counts how the atoms share the space.", "Our own script averages the atoms' charges, and gives any maximum of the density on a bond between two like atoms of a non-metal or metalloid to those atoms.", "Electrons between the atoms, as in an electride, count as an atom's unless the density has a maximum there.", "The values leave out spin–orbit coupling."], "structure": {"cell": {"a": 3.973, "c": 16.033}, "sites": [["Zr", "2a", 0, 0, 0], ["Pt", "2b", 0, 0, 0.5], ["Pt", "4e", 0, 0, 0.2544], ["Pt", "8g", 0, 0.5, 0.1238]], "relaxed_in": "r²SCAN", "starting_structure": "a calculated one from the Alexandria database"}, "values": {"mean_charges_e": {"Zr": 1.96, "Pt": -0.28}, "charges_of_unlike_sites_e": {"Pt1": -0.54, "Pt2": -0.07, "Pt3": -0.32}, "mean_basin_volumes_Å3": {"Zr": 11.1, "Pt": 16.5}}, "ground_state": {"method": "r²SCAN", "program": "our DFT code", "energy_above_hull_meV_per_atom": 29, "magnetic_order": "none"}, "run_times": {"this_property": ["Our DFT code, r²SCAN single point with Bader charges (8 atoms, 675 k-points): 22 s on 4 vCPUs (AMD EPYC)."]}}